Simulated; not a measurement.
{"formula": "RbLiMgPo2", "space_group": "I-4m2", "property": "spin–orbit splittings at the band edges", "method": {"name": "r²SCAN with spin–orbit coupling", "program": "dft", "known_error": "In our tests on 11 semiconductors with no atom heavier than tellurium, r²SCAN's split-off energies were typically 5% under the measured ones (in Carrier and Wei, arXiv:cond-mat/0403409), while its gaps are usually too narrow, and its spin splittings have had only one test against measurement (Sakano et al., arXiv:1205.3005)."}, "notes": ["The bands, and so the gap, were made self-consistent with spin–orbit coupling, with no atom moved.", "Coordinates of k are in the reciprocal axes of the conventional cell.", "The remaining notes are on the crystal's structure and ground state.", "Nearly all the compounds of Po from which the hull is built are copies of like elements' compounds, so a missing competing phase is likelier than usual.", "Without spin–orbit coupling, the gap in r²SCAN+rVV10 of a compound of Pb, Bi or Po can be far wider than the real one, as it is in PbTe and Bi₂Te₃.", "With spin–orbit coupling a gap in r²SCAN+rVV10 is usually too narrow, so it needn't be nearer the real one than the gap without."], "structure": {"cell": {"a": 4.662, "c": 15.455}, "sites": [["Rb", "2a", 0, 0, 0], ["Li", "2c", 0, 0.5, 0.25], ["Mg", "2d", 0, 0.5, 0.75], ["Po", "4e", 0, 0, 0.3611]], "relaxed_in": "r²SCAN+rVV10", "starting_structure": "a guess, made by putting other elements into another crystal's structure, with its cell estimated from like compounds, by learned potentials and a fit to DFT's volumes"}, "values": {"r²SCAN_gap_without_the_coupling_eV": 1.93, "r²SCAN_gap_with_the_coupling_eV": 1.37, "valence_top_at": "near k = (0.1, 0, 0.01)", "conduction_bottom_at": "Γ", "valence_spin_splitting_meV": 38, "valence_spin_splitting_coefficient_α_eV_Å": 0.27, "conduction_spin_splitting_meV": 1, "conduction_spin_splitting_coefficient_α_eV_Å": 0.16}, "ground_state": {"method": "r²SCAN+rVV10", "program": "dft", "energy_above_hull_meV_per_atom": 0, "magnetic_order": "none"}, "notes_on_the_results": {"notes": ["Without the coupling, neither edge is a threefold level that lies clear of the other bands, so no split-off energy is given.", "Spins at the valence edge: the band's two branches lie 38 meV apart. The edge lies 0.133 Å⁻¹ from Γ, where time reversal makes them meet, and 6.7 meV higher than the band there. Near Γ they part by 2αk, with a linear coefficient α of 0.27 eV Å across [0 0 1] and next to nothing along it. The spins turn the opposite way to k as k goes round the point, in Dresselhaus's pattern. Their component along any one axis makes up at most 50% of their squared length, with each direction of k weighted by its splitting squared. Rashba's pattern makes up 0% of the spins' squared length, with the same weights.", "Spins at the conduction edge: the band's two branches lie 1.1 meV apart. The edge lies 0.004 Å⁻¹ from Γ, where time reversal makes them meet, and under 1 meV lower than the band there. Near Γ they part by 2αk, with a linear coefficient α of 0.16 eV Å across [0 0 1] and next to nothing along it. The spins turn the opposite way to k as k goes round the point, in Dresselhaus's pattern. Their component along any one axis makes up at most 50% of their squared length, with each direction of k weighted by its splitting squared. Rashba's pattern makes up 0% of the spins' squared length, with the same weights."]}, "run_times": {"this_property": ["r²SCAN single point, 2 runs (5 atoms): 6 s (75 k-points) and 11 s (243 k-points) on 4 vCPUs (Intel Xeon).", "r²SCAN single point with band energies, 3 runs (5 atoms, 75 k-points): from 7 s (bands at 10 k-points) to 22 s (bands at 55 k-points) on 4 vCPUs (Intel Xeon), summing to 43 s.", "r²SCAN+SOC single point with band energies (5 atoms, 75 k-points, with a search for the band edges over many further k-points): 63 s on 16 vCPUs (Intel Xeon).", "Together these used 21 vCPU-minutes."]}}